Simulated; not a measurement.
{"formula": "RbCdBr3", "space_group": "Pnma", "property": "Bader charges", "method": {"name": "r²SCAN+rVV10, with Bader's analysis of the density", "program": "our DFT code", "known_error": "In our tests on over 100 crystals, our DFT code's and VASP's mean charges of an element differed by 0.01 e in the median, and by about 0.3 e at most, in perchlorates, where our DFT code's match a calculation with all the electrons."}, "notes": ["Sites are numbered by element in the order of the structure's list, and are given only where an element's atoms differ by 0.05 e or more.", "A Bader charge is not an oxidation state: in a salt it's usually smaller, and in an alloy it also counts how the atoms share the space.", "Our own script averages the atoms' charges, and gives any maximum of the density on a bond between two like atoms of a non-metal or metalloid to those atoms.", "The remaining notes are on the crystal's structure and ground state.", "The gap of a halide in r²SCAN+rVV10 is typically 25 to 35% too narrow, by our tests."], "caution": "The crystal's structure or ground state is in some doubt; see the notes after the results.", "values": {"mean_charges_e": {"Rb": 0.84, "Cd": 1.09, "Br": -0.64}, "charges_of_unlike_sites_e": {"Br1": -0.68, "Br2": -0.65, "Br3": -0.6}, "mean_basin_volumes_Å3": {"Rb": 27.2, "Cd": 17.2, "Br": 36.4}}, "structure": {"cell": {"a": 9.397, "b": 4.197, "c": 15.585}, "sites": [["Rb", "4c", 0.0719, 0.25, 0.1733], ["Cd", "4c", 0.3358, 0.25, 0.9433], ["Br", "4c", 0.2133, 0.25, 0.7893], ["Br", "4c", 0.3324, 0.25, 0.5047], ["Br", "4c", 0.4722, 0.25, 0.1031]], "relaxed_in": "r²SCAN+rVV10", "starting_structure": "a calculated one from the Materials Project"}, "ground_state": {"method": "r²SCAN+rVV10", "program": "our DFT code", "energy_above_hull_meV_per_atom": 0, "magnetic_order": "none"}, "notes_on_the_results": {"notes": ["The remaining notes are on the crystal's structure and ground state.", "Learned potentials relaxed some other structures of this formula and put them higher, and DFT didn't calculate them, so one may still be lower."]}, "run_times": {"this_property": ["Our DFT code, r²SCAN+rVV10 single point with Bader charges (20 atoms, 72 k-points): 19 s on 16 vCPUs (AMD EPYC)."]}}